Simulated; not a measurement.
{"formula": "V2O5", "space_group": "C2/m", "property": "shifts of the vibrations at Γ with pressure", "method": {"name": "harmonic modes at Γ, from force constants by displacements in r²SCAN+rVV10, in cells with 2% less and more volume, with the shape and atoms relaxed", "program": "The DFT code, with our own scripts for the modes and their slopes", "known_error": "In our tests on 14 insulators without moments, half of 62 measured slopes, all under 10 cm⁻¹ per GPa, were met within 0.4, and nine in ten within 1.1."}, "notes": ["A Grüneisen parameter is −d ln ν/d ln V, and a slope is that times the frequency over the bulk modulus, both at zero pressure and 0 K.", "In our tests, two codes' Grüneisen parameters differed by up to 0.15 for lines above 170 cm⁻¹, and mostly by up to 0.4 for those from 90 to 150, and none under 90 was compared. For a line near 90 cm⁻¹ that pressure softens fast, they were −5.9 and −4.4.", "Polar modes are taken at their transverse frequencies.", "The cell's angles change too, so the axes' changes needn't add up to the volume's.", "The remaining notes are on the crystal's structure and ground state.", "The gap in r²SCAN+rVV10 is typically 20 to 30% too narrow, by our tests."], "caution": "The crystal's structure or ground state is in some doubt; see the notes after the results.", "values": {"highest_mode_slope_cm-1_per_GPa": -10.1, "highest_mode_gruneisen_parameter": -0.47, "least_gruneisen_parameter_of_modes_from_50_cm-1": -0.47, "modes": [{"frequency_cm-1": 156, "symmetry": "Bg", "allowed_in": "Raman", "gruneisen_parameter": 0.5, "slope_cm-1_per_GPa": 1.7, "kinetic_energy_and_motion": "V 69%, O 31%"}, {"frequency_cm-1": 183, "symmetry": "Ag", "allowed_in": "Raman", "gruneisen_parameter": 0.82, "slope_cm-1_per_GPa": 3.1, "kinetic_energy_and_motion": "O 54%, V 46%"}, {"frequency_cm-1": 199, "symmetry": "Bu", "allowed_in": "infrared", "gruneisen_parameter": 3.48, "slope_cm-1_per_GPa": 14.6, "kinetic_energy_and_motion": "O 96%"}, {"frequency_cm-1": 219, "symmetry": "Au", "allowed_in": "infrared", "gruneisen_parameter": -0.39, "slope_cm-1_per_GPa": -1.8, "kinetic_energy_and_motion": "O 99%"}, {"frequency_cm-1": 268, "symmetry": "Ag", "allowed_in": "Raman", "gruneisen_parameter": 0.81, "slope_cm-1_per_GPa": 4.5, "kinetic_energy_and_motion": "O 88%"}, {"frequency_cm-1": 289, "symmetry": "Au", "allowed_in": "infrared", "gruneisen_parameter": 0.27, "slope_cm-1_per_GPa": 1.6, "kinetic_energy_and_motion": "O 71%, V 29%"}, {"frequency_cm-1": 296, "symmetry": "Bg", "allowed_in": "Raman", "gruneisen_parameter": 0.29, "slope_cm-1_per_GPa": 1.8, "kinetic_energy_and_motion": "O 72%, V 28%"}, {"frequency_cm-1": 338, "symmetry": "Ag", "allowed_in": "Raman", "gruneisen_parameter": 0.5, "slope_cm-1_per_GPa": 3.6, "kinetic_energy_and_motion": "O 73%, V 27%"}, {"frequency_cm-1": 344, "symmetry": "Bu", "allowed_in": "infrared", "gruneisen_parameter": -0.26, "slope_cm-1_per_GPa": -1.9, "kinetic_energy_and_motion": "O 80%, V 20%"}, {"frequency_cm-1": 356, "symmetry": "Bu", "allowed_in": "infrared", "gruneisen_parameter": -0.25, "slope_cm-1_per_GPa": -1.9, "kinetic_energy_and_motion": "O 82%, V 18%"}, {"frequency_cm-1": 434, "symmetry": "Bu", "allowed_in": "infrared", "gruneisen_parameter": 0.19, "slope_cm-1_per_GPa": 1.7, "kinetic_energy_and_motion": "O 81%, V 19%"}, {"frequency_cm-1": 480, "symmetry": "Ag", "allowed_in": "Raman", "gruneisen_parameter": -0.09, "slope_cm-1_per_GPa": -1.0, "kinetic_energy_and_motion": "V 66%, O 34%"}, {"frequency_cm-1": 503, "symmetry": "Au", "allowed_in": "infrared", "gruneisen_parameter": 0.42, "slope_cm-1_per_GPa": 4.4, "kinetic_energy_and_motion": "O 86%; stretches V–O"}, {"frequency_cm-1": 535, "symmetry": "Ag", "allowed_in": "Raman", "gruneisen_parameter": 0.13, "slope_cm-1_per_GPa": 1.5, "kinetic_energy_and_motion": "O 74%, V 26%"}, {"frequency_cm-1": 707, "symmetry": "Bg", "allowed_in": "Raman", "gruneisen_parameter": 0.15, "slope_cm-1_per_GPa": 2.2, "kinetic_energy_and_motion": "O 97%; stretches V–O"}, {"frequency_cm-1": 817, "symmetry": "Bu", "allowed_in": "infrared", "gruneisen_parameter": 0.26, "slope_cm-1_per_GPa": 4.5, "kinetic_energy_and_motion": "O 94%; stretches V–O"}, {"frequency_cm-1": 1014, "symmetry": "Bu", "allowed_in": "infrared", "gruneisen_parameter": -0.35, "slope_cm-1_per_GPa": -7.5, "kinetic_energy_and_motion": "O 79%, V 21%; stretches V–O"}, {"frequency_cm-1": 1035, "symmetry": "Ag", "allowed_in": "Raman", "gruneisen_parameter": -0.47, "slope_cm-1_per_GPa": -10.1, "kinetic_energy_and_motion": "O 76%, V 24%; stretches V–O"}], "bulk_modulus_GPa": 48, "percent_change_of_axes_for_1_percent_of_volume": {"a": -0.09, "b": 0.06, "c": 1.03}}, "measured": ["Measured on V2O5 (Pmmn): bulk modulus 50 GPa."], "structure": {"cell": {"a": 11.509, "b": 3.539, "c": 4.241, "beta": 90.38}, "sites": [["V", "4i", 0.1483, 0, 0.1091], ["O", "2a", 0, 0, 0], ["O", "4i", 0.1467, 0, 0.4811], ["O", "4i", 0.3186, 0, 0.9988]], "relaxed_in": "r²SCAN+rVV10", "starting_structure": "a calculated one from the Materials Project"}, "ground_state": {"method": "r²SCAN+rVV10", "program": "dft", "energy_above_hull_meV_per_atom": 15, "magnetic_order": "none"}, "notes_on_the_results": {"notes": ["A separate calculation of its harmonic spectrum, by frozen waves, found no imaginary mode at its own wavevectors.", "The remaining notes are on the crystal's structure and ground state.", "The crystal's relaxation began in space group P-1 with 14 atoms in the primitive cell, and ended within 0.03 Å of the higher symmetry of space group C2/m.", "The crystal lies 15 meV per atom above another structure of this formula, one from our own calculations in space group P4/n."]}, "run_times": {"this_property": ["r²SCAN+rVV10 relaxation in a fixed cell, 7 runs (7 atoms, 480 k-points): from 6 s (1 step) to 13 s (5 steps) on 16 vCPUs (AMD EPYC), summing to 63 s.", "r²SCAN+rVV10 finite-difference Γ-point phonons with their ground state, 3 runs (7 atoms, 200 k-points): 36 to 43 s each on 16 vCPUs (AMD EPYC), summing to 1.9 min.", "Together these used 48 vCPU-minutes."]}}